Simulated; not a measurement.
{"formula": "KHgOCl", "space_group": "Pmma", "property": "Bader charges", "method": {"name": "r²SCAN+rVV10, with Bader's analysis of the density", "program": "our DFT code", "known_error": "In our tests on over 100 crystals, our DFT code's and VASP's mean charges of an element differed by 0.01 e in the median, and by about 0.3 e at most, in perchlorates, where our DFT code's match a calculation with all the electrons."}, "notes": ["A Bader charge is not an oxidation state: in a salt it's usually smaller, and in an alloy it also counts how the atoms share the space.", "Our own script averages the atoms' charges, and gives any maximum of the density on a bond between two like atoms of a non-metal or metalloid to those atoms.", "The values leave out spin–orbit coupling.", "The remaining notes are on the crystal's structure and ground state.", "The gap in r²SCAN+rVV10 is typically 20 to 30% too narrow, by our tests."], "values": {"mean_charges_e": {"K": 0.86, "Hg": 0.92, "O": -0.99, "Cl": -0.78}, "mean_basin_volumes_Å3": {"K": 21.1, "Hg": 24.3, "O": 15.8, "Cl": 35.5}}, "structure": {"cell": {"a": 9.657, "b": 4.601, "c": 9.494}, "sites": [["K", "4i", 0.0456, 0, 0.3013], ["Hg", "2b", 0, 0.5, 0], ["Hg", "2f", 0.25, 0.5, 0.784], ["O", "4j", 0.0415, 0.5, 0.7925], ["Cl", "2e", 0.25, 0, 0.0438], ["Cl", "2e", 0.25, 0, 0.5513]], "relaxed_in": "r²SCAN+rVV10", "starting_structure": "a calculated one, made by putting other elements into a structure from the Materials Project or the Crystallography Open Database and relaxing it with the learned potential PET-OMat"}, "ground_state": {"method": "r²SCAN+rVV10", "program": "our DFT code", "energy_above_hull_meV_per_atom": 85, "magnetic_order": "none"}, "notes_on_the_results": {"notes": ["The basins leave out 8% of the cell, where the density is under 0.001 electrons per bohr³."]}, "run_times": {"this_property": ["Our DFT code, r²SCAN+rVV10 single point with Bader charges (16 atoms, 90 k-points): 48 s on 4 vCPUs (Intel Xeon)."]}}